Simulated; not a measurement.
{"material": "amorphous SiO₂/largely crystalline HfO₂ with an oxide layer of 50% Ta and 50% V", "family": "dipole layers between amorphous silica and largely crystalline hafnia", "design": {"dopant": "Ta", "codopant": "V", "share": 50}, "added_cations_1e14_per_cm2": {"Ta": 3.63, "V": 3.63}, "method": "Learned potentials made this structure. NEP89 quenched the two films, and PET-MAD relaxed them, and then, with every mass set to 25 u, melted the middle of the stack at 5000 K, held it at 3200 K for 4.5 ps, cooled it to 1400 K in 9 ps and then to 100 K, and relaxed it. r²SCAN at 500 eV (PAW, Γ point, dipole correction) then relaxed it for up to 12 steps, towards 0.12 eV/Å. Atoms tagged 0 stayed where the potentials put them, and those tagged 2 moved as one body. The undoped stacks' and crystalline oxides' values were calculated beforehand in the DFT code, with the same PAW files. A threshold shift is the vacuum step of a blank, which is the same stack with a layer of HfO₂, less this stack's.", "check_against_measurements": "This method missed its check: for six elements, differences between mean shifts were 0.32 V off, where 0.25 was allowed and predicting no change gives 0.44. That supports a large change's direction, and not its size. The other quantities are unchecked. No measured shift was compared for V.", "limits": "There is no silicon channel, gate metal or fixed charge, and the layer was put at the interface by hand. The potentials have no explicit long-range electrostatics. PET-MAD's energies favour large dipoles more than r²SCAN's do, so it probably exaggerates differences between layers. The slab's free faces can set its gap. The melt's height is fixed by an assumed volume for each oxide, which the added thickness mostly repeats.", "note": "This is one small glass. Its step scatters from glass to glass by 0.6 to 1.2 V, depending on the layer, so only the mean of many is a prediction. A state's shares are as the DFT code divides it among the atoms, and another division would give other shares.", "zero_of_the_shifts": "The blank only adds HfO₂ to HfO₂, which should shift nothing, yet its vacuum step lies 0.26 ± 0.05 V from that of the stack with no layer, for an unknown cause. So the zero of these shifts is unsure by about that much, and those from the blank were mostly more negative than the measured ones.", "threshold_shift_of_all_cells_V": {"mean": -0.324, "standard_error": 0.056, "cells": 124, "mean_from_the_stack_with_no_layer": -0.07}, "r2SCAN": {"vacuum_step_hafnia_less_silica_eV": -1.29, "slab_gap_eV": 2.517, "highest_filled_state_shares": {"O": 0.94, "Si": 0.0, "Hf": 0.05, "Ta": 0.0, "V": 0.01}, "lowest_empty_state_shares": {"O": 0.28, "Si": 0.0, "Hf": 0.04, "Ta": 0.02, "V": 0.66}, "threshold_shift_V": 0.516, "largest_force_left_eV_per_angstrom": 0.097, "dopants": {"Ta": {"effective_coordination_number": 4.68, "oxygen_bond_angstrom": 1.912, "share_of_its_oxygens_on_Si": 0.0, "share_of_its_oxygens_on_Hf": 0.78}, "V": {"effective_coordination_number": 3.63, "oxygen_bond_angstrom": 1.709, "share_of_its_oxygens_on_Si": 0.06, "share_of_its_oxygens_on_Hf": 0.81}}, "Si_O_Si_bridges": 47, "oxygens_on_one_Si": 2, "O_O_bonds": 0}, "structure_from_the_learned_potentials": {"cell_angstrom": [10.5, 10.5, 30.0], "elements": "O O O O O O Si O O O O Si O Si O O O O O O Si Si O O O Si O O Si Si O O Si O O O Si Si O O O Si O Si O Si O O O O O Si Si Si O O Si Si O Si O Si O Si O O O Si O O O Si O O O Hf O O O Hf Hf Hf O O O Hf Hf O O O O O O O O O O O Hf O O Hf O Hf O Hf O O Hf Hf O O Hf O O Hf Hf Hf O O O O O Hf Hf Hf O O O O O O Hf O O O Hf Hf O O Hf Hf O O O O O O O O O O O O O O Ta V Ta O Ta O V Ta O O V V O O O O", "tags": "1000110101101101010001000110101111010011010010111001100011011011001000101211222212112122121222211111122121122121211221122221211112122112111222121111111111111111111111111111", "positions_angstrom": [[0.297, 5.532, 12.608], [0.661, 9.747, 8.243], [6.392, 0.08, 5.978], [7.056, 6.276, 7.868], [8.975, 1.418, 11.856], [6.545, 4.462, 9.688], [3.548, 4.322, 8.49], [0.414, 0.241, 12.649], [1.014, 5.761, 5.62], [1.901, 9.468, 10.923], [6.354, 7.46, 12.673], [2.032, 4.522, 5.919], [3.852, 6.898, 11.74], [6.602, 9.224, 10.027], [0.21, 8.219, 6.125], [8.501, 2.113, 9.499], [8.786, 9.761, 6.967], [3.655, 5.394, 9.668], [6.623, 9.384, 8.392], [3.448, 2.837, 9.137], [7.683, 5.137, 8.798], [4.929, 8.033, 12.165], [4.848, 4.446, 7.52], [6.923, 8.059, 6.042], [3.56, 4.6, 5.267], [10.381, 6.028, 9.569], [5.074, 4.585, 11.846], [0.083, 6.417, 8.031], [1.542, 10.316, 9.556], [8.781, 2.547, 7.992], [7.567, 7.973, 10.489], [2.568, 4.57, 11.922], [1.563, 9.63, 12.525], [2.589, 10.336, 13.626], [0.452, 0.403, 5.864], [0.612, 2.885, 12.074], [10.4, 6.648, 6.421], [6.131, 1.59, 6.545], [0.643, 4.687, 10.104], [9.043, 7.457, 12.605], [1.228, 3.154, 5.47], [1.001, 4.389, 11.681], [7.602, 1.926, 7.104], [0.953, 1.858, 6.431], [0.293, 7.212, 10.606], [5.069, 4.354, 5.913], [8.804, 5.781, 9.764], [5.193, 8.922, 10.806], [6.851, 2.721, 11.531], [2.431, 1.623, 7.04], [10.278, 2.245, 7.485], [0.054, 1.433, 11.638], [7.765, 1.586, 10.84], [3.51, 1.493, 8.232], [5.62, 2.829, 5.593], [5.017, 1.381, 7.699], [7.665, 7.033, 11.858], [6.543, 4.28, 11.305], [8.871, 6.285, 5.935], [3.79, 5.37, 11.283], [0.653, 1.062, 10.154], [7.275, 6.494, 6.276], [7.563, 5.388, 11.901], [0.079, 7.099, 12.231], [2.263, 4.556, 7.531], [8.531, 4.134, 7.86], [7.052, 0.181, 10.583], [10.399, 9.663, 6.797], [6.222, 5.468, 5.521], [3.064, 0.186, 9.042], [1.063, 8.15, 12.992], [7.186, 9.444, 6.857], [7.35, 6.843, 15.356], [4.031, 10.248, 24.721], [0.836, 3.626, 20.026], [7.599, 5.787, 19.318], [9.267, 2.602, 22.719], [7.527, 7.808, 24.675], [7.533, 10.251, 24.724], [5.778, 3.849, 24.303], [5.628, 2.631, 20.449], [7.53, 1.191, 23.198], [9.49, 2.066, 18.564], [7.483, 1.811, 20.908], [4.029, 2.555, 24.67], [9.031, 0.702, 16.883], [4.033, 6.436, 23.197], [9.28, 0.072, 22.91], [7.946, 9.195, 20.53], [4.028, 4.999, 24.729], [0.145, 8.983, 20.782], [2.273, 2.595, 22.718], [0.534, 4.995, 24.733], [9.275, 7.849, 22.718], [5.782, 0.072, 22.906], [6.019, 4.579, 20.067], [2.224, 8.239, 18.606], [3.962, 0.128, 17.178], [2.278, 1.942, 20.454], [5.631, 6.872, 18.917], [10.46, 10.138, 17.726], [5.783, 9.101, 24.296], [5.776, 2.599, 22.715], [3.942, 9.357, 15.284], [7.528, 5.0, 24.733], [9.338, 2.525, 20.541], [3.638, 3.532, 19.991], [0.524, 2.553, 24.674], [9.277, 3.85, 24.308], [5.635, 8.122, 20.642], [5.782, 5.32, 22.913], [3.106, 2.942, 14.323], [7.53, 6.439, 23.203], [3.989, 6.645, 20.911], [7.746, 2.483, 16.337], [2.284, 9.098, 24.296], [0.534, 6.433, 23.201], [1.911, 10.188, 17.946], [5.858, 8.976, 16.456], [2.289, 7.844, 22.711], [7.523, 2.557, 24.676], [4.037, 7.806, 24.669], [9.282, 5.323, 22.921], [2.008, 7.126, 16.776], [4.03, 1.186, 23.196], [5.857, 6.795, 16.814], [0.879, 6.456, 21.082], [2.303, 3.45, 16.955], [0.41, 1.392, 21.14], [0.539, 7.804, 24.668], [2.066, 5.791, 18.667], [2.282, 5.317, 22.911], [9.281, 9.102, 24.301], [7.205, 0.392, 17.686], [4.384, 5.251, 17.285], [0.532, 10.244, 24.727], [4.097, 5.33, 19.339], [2.307, 8.5, 20.678], [4.154, 1.384, 21.093], [2.278, 0.069, 22.907], [0.529, 1.185, 23.2], [2.28, 3.849, 24.303], [2.407, 5.664, 15.358], [5.783, 7.848, 22.711], [4.025, 7.479, 16.185], [9.462, 6.899, 19.476], [8.703, 9.549, 15.72], [10.352, 4.723, 17.748], [5.815, 2.511, 18.343], [10.432, 2.038, 16.123], [0.003, 7.165, 16.319], [1.731, 1.706, 18.483], [2.078, 9.073, 16.105], [4.361, 8.641, 13.515], [4.083, 9.126, 21.2], [7.416, 6.788, 21.081], [8.727, 7.77, 16.212], [3.653, 1.377, 13.608], [0.389, 5.424, 19.577], [7.757, 7.463, 17.79], [0.502, 2.954, 17.599], [5.361, 3.588, 15.662], [6.476, 3.33, 16.952], [3.42, 4.172, 15.746], [8.96, 4.481, 20.088], [7.041, 4.948, 17.461], [5.659, 10.204, 17.657], [9.194, 8.17, 20.808], [5.551, 9.548, 19.16], [2.256, 10.383, 19.954], [4.19, 1.583, 12.137], [4.805, 0.695, 14.648]]}, "structure_after_r2SCAN": {"cell_angstrom": [10.5, 10.5, 30.0], "elements": "O O O O O O Si O O O O Si O Si O O O O O O Si Si O O O Si O O Si Si O O Si O O O Si Si O O O Si O Si O Si O O O O O Si Si Si O O Si Si O Si O Si O Si O O O Si O O O Si O O O Hf O O O Hf Hf Hf O O O Hf Hf O O O O O O O O O O O Hf O O Hf O Hf O Hf O O Hf Hf O O Hf O O Hf Hf Hf O O O O O Hf Hf Hf O O O O O O Hf O O O Hf Hf O O Hf Hf O O O O O O O O O O O O O O Ta V Ta O Ta O V Ta O O V V O O O O", "tags": "1000110101101101010001000110101111010011010010111001100011011011001000101211222212112122121222211111122121122121211221122221211112122112111222121111111111111111111111111111", "positions_angstrom": [[0.308, 5.528, 12.59], [0.661, 9.747, 8.243], [6.392, 0.08, 5.978], [7.056, 6.276, 7.868], [8.946, 1.304, 11.826], [6.545, 4.462, 9.689], [3.548, 4.322, 8.49], [0.411, 0.227, 12.632], [1.014, 5.761, 5.62], [1.887, 9.441, 10.896], [6.305, 7.403, 12.59], [2.032, 4.522, 5.919], [3.787, 6.85, 11.734], [6.598, 9.215, 10.012], [0.21, 8.219, 6.125], [8.493, 2.101, 9.498], [8.786, 9.761, 6.967], [3.663, 5.398, 9.658], [6.623, 9.384, 8.392], [3.448, 2.837, 9.137], [7.683, 5.137, 8.798], [4.892, 7.983, 12.073], [4.848, 4.446, 7.52], [6.923, 8.059, 6.042], [3.56, 4.6, 5.267], [10.364, 6.038, 9.564], [5.073, 4.573, 11.842], [0.083, 6.417, 8.031], [1.543, 10.313, 9.543], [8.781, 2.547, 7.992], [7.613, 8.014, 10.504], [2.552, 4.485, 11.868], [1.546, 9.611, 12.488], [2.594, 10.322, 13.549], [0.452, 0.403, 5.864], [0.502, 2.891, 12.048], [10.4, 6.648, 6.421], [6.131, 1.59, 6.545], [0.628, 4.697, 10.085], [9.023, 7.423, 12.643], [1.228, 3.154, 5.47], [0.974, 4.37, 11.655], [7.602, 1.926, 7.104], [0.953, 1.858, 6.431], [0.252, 7.225, 10.607], [5.069, 4.354, 5.913], [8.788, 5.798, 9.767], [5.168, 8.83, 10.698], [6.88, 2.725, 11.546], [2.431, 1.623, 7.04], [10.278, 2.245, 7.485], [0.024, 1.41, 11.621], [7.738, 1.564, 10.828], [3.51, 1.493, 8.232], [5.62, 2.829, 5.593], [5.017, 1.381, 7.699], [7.66, 7.02, 11.839], [6.548, 4.273, 11.305], [8.871, 6.285, 5.935], [3.77, 5.323, 11.271], [0.662, 1.059, 10.15], [7.275, 6.494, 6.276], [7.579, 5.373, 11.896], [0.062, 7.088, 12.228], [2.263, 4.556, 7.531], [8.531, 4.134, 7.86], [6.966, 0.19, 10.574], [10.399, 9.663, 6.797], [6.222, 5.468, 5.521], [3.064, 0.186, 9.042], [1.043, 8.143, 12.979], [7.186, 9.444, 6.857], [7.194, 6.649, 15.103], [3.86, 10.06, 24.45], [0.693, 3.453, 19.733], [7.461, 5.588, 19.054], [9.096, 2.414, 22.449], [7.356, 7.62, 24.405], [7.362, 10.063, 24.453], [5.607, 3.661, 24.033], [5.46, 2.422, 20.176], [7.358, 1.003, 22.928], [9.36, 1.89, 18.293], [7.313, 1.61, 20.641], [3.857, 2.367, 24.4], [8.938, 0.494, 16.603], [3.862, 6.248, 22.927], [9.109, -0.116, 22.639], [7.768, 8.968, 20.283], [3.856, 4.811, 24.458], [-0.03, 8.819, 20.525], [2.102, 2.407, 22.448], [0.362, 4.807, 24.463], [9.104, 7.661, 22.447], [5.611, -0.116, 22.636], [5.866, 4.359, 19.763], [2.118, 8.08, 18.358], [3.846, 0.004, 17.003], [2.111, 1.775, 20.183], [5.511, 6.707, 18.662], [10.346, 9.951, 17.471], [5.611, 8.912, 24.025], [5.605, 2.411, 22.445], [3.896, 9.284, 15.178], [7.357, 4.812, 24.462], [9.157, 2.332, 20.264], [3.483, 3.359, 19.713], [0.352, 2.365, 24.403], [9.106, 3.662, 24.037], [5.494, 7.947, 20.385], [5.61, 5.132, 22.643], [3.04, 2.802, 14.088], [7.359, 6.251, 22.933], [3.857, 6.435, 20.658], [7.583, 2.237, 16.081], [2.113, 8.909, 24.026], [0.363, 6.245, 22.93], [1.797, 10.04, 17.705], [5.756, 8.88, 16.343], [2.118, 7.656, 22.441], [7.351, 2.369, 24.406], [3.866, 7.618, 24.398], [9.11, 5.135, 22.65], [1.906, 7.0, 16.514], [3.859, 0.998, 22.925], [5.745, 6.651, 16.571], [0.69, 6.279, 20.818], [2.131, 3.348, 16.682], [0.242, 1.235, 20.871], [0.367, 7.616, 24.397], [1.918, 5.624, 18.39], [2.11, 5.129, 22.64], [9.11, 8.914, 24.03], [7.227, 0.143, 17.587], [4.27, 5.088, 17.03], [0.36, 10.056, 24.456], [3.964, 5.151, 19.084], [2.14, 8.338, 20.416], [3.982, 1.204, 20.824], [2.107, -0.119, 22.637], [0.358, 0.997, 22.93], [2.108, 3.661, 24.033], [2.342, 5.556, 15.081], [5.612, 7.66, 22.441], [3.937, 7.358, 15.961], [9.312, 6.713, 19.209], [8.543, 9.352, 15.46], [10.165, 4.552, 17.486], [5.648, 2.176, 18.059], [10.299, 1.876, 15.845], [-0.098, 6.993, 16.059], [1.609, 1.552, 18.2], [1.986, 8.942, 15.88], [4.349, 8.659, 13.388], [3.924, 8.927, 20.929], [7.255, 6.569, 20.818], [8.611, 7.566, 15.92], [3.74, 1.274, 13.466], [0.249, 5.242, 19.29], [7.66, 7.258, 17.508], [0.351, 2.791, 17.328], [5.241, 3.402, 15.423], [6.334, 3.101, 16.705], [3.299, 4.048, 15.509], [8.81, 4.287, 19.827], [6.899, 4.711, 17.221], [5.596, 10.162, 17.509], [9.044, 7.965, 20.541], [5.425, 9.45, 18.972], [2.069, 10.219, 19.719], [4.307, 1.435, 11.996], [4.854, 0.607, 14.555]]}, "run_times": ["melt and quench of 2 cells with the learned potential PET-MAD, 64 runs (172 atoms): 1,992 to 7,139 s each on 4 vCPUs (AMD EPYC, Intel Xeon).", "r²SCAN relaxation, 128 runs (172 atoms): 123 to 1,000 s each on 16 vCPUs (AMD EPYC, Intel Xeon).", "HSE06 single point, 4 runs (172 atoms): 624 to 1,039 s each on 16 vCPUs (AMD EPYC, Intel Xeon)."]}